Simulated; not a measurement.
{"formula": "Mg10Si3O14F4", "space_group": "Pnnm", "property": "infrared spectrum", "method": {"name": "r²SCAN, from the harmonic vibrations at Γ and the Born charges", "program": "dft", "known_error": "In our tests of r²SCAN on 200 measured infrared and Raman lines of 41 crystals, half of the frequencies were within 1.6% and nine in ten within 7%, soft ones worst, but no intensity was compared with a measurement."}, "notes": ["By symmetry, the optical modes are 24Ag + 24B1g + 21B2g + 21B3g, seen in Raman spectra alone; 19B1u + 27B2u + 27B3u, seen in infrared spectra alone; and 20Au, seen in neither.", "Only a few kinds of bond are examined in naming a mode's motion, so it may also stretch others.", "The lines are at their harmonic, transverse frequencies. Stability away from Γ wasn't calculated. Intensities are areas, averaged over directions and for a mole of the formula as it's written. A relative one has the largest as 100, and is null where symmetry forbids the line. Brackets give the direction of the field that is absorbed. Only the main shares of the kinetic energy are given.", "The remaining notes are on the crystal's structure and ground state.", "The measured crystal that matches it was made under high pressure, and may be only metastable at normal pressure.", "The gap in r²SCAN is typically 20 to 30% too narrow, by our tests."], "caution": "Some of these results are doubtful; see the notes after them.", "structure": {"cell": {"a": 5.031, "b": 13.944, "c": 8.629}, "sites": [["Mg", "4e", 0, 0, 0.3464], ["Mg", "4f", 0, 0.5, 0.3166], ["Mg", "4g", 0.3356, 0.1707, 0], ["Mg", "8h", 0.1519, 0.8244, 0.1797], ["Si", "2a", 0, 0, 0], ["Si", "4g", 0.0087, 0.3757, 0], ["O", "4g", 0.0074, 0.2563, 0], ["O", "4g", 0.2873, 0.5796, 0], ["O", "4g", 0.3076, 0.9192, 0], ["O", "8h", 0.1461, 0.0732, 0.1458], ["O", "8h", 0.1711, 0.4097, 0.1585], ["F", "8h", 0.0073, 0.2575, 0.3352]], "relaxed_in": "r²SCAN", "starting_structure": "a measured one from the Crystallography Open Database"}, "values": {"infrared_active_lines": 73, "strongest_line_cm-1": 386, "its_intensity_km_per_mol": 1779, "total_intensity_km_per_mol": 17981, "highest_polar_longitudinal_frequency_cm-1": 1005, "lines": [{"frequency_cm-1": 109, "symmetry": "B2u (∥ b)", "relative_intensity": 0, "raman_active": false, "kinetic_energy": "O 43%, Mg 36%, Si 19%"}, {"frequency_cm-1": 117, "symmetry": "Au", "relative_intensity": null, "raman_active": false, "kinetic_energy": "O 44%, Mg 38%, Si 17%"}, {"frequency_cm-1": 125, "symmetry": "B2g", "relative_intensity": null, "raman_active": true, "kinetic_energy": "Mg 44%, F 34%, O 18%"}, {"frequency_cm-1": 127, "symmetry": "Ag", "relative_intensity": null, "raman_active": true, "kinetic_energy": "Mg 45%, F 30%, O 19%"}, {"frequency_cm-1": 162, "symmetry": "B3g", "relative_intensity": null, "raman_active": true, "kinetic_energy": "Mg 63%, O 25%"}, {"frequency_cm-1": 169, "symmetry": "B3u (∥ a)", "relative_intensity": 2, "raman_active": false, "kinetic_energy": "F 44%, Mg 27%, O 19%"}, {"frequency_cm-1": 177, "symmetry": "B2u (∥ b)", "relative_intensity": 3, "raman_active": false, "kinetic_energy": "Mg 39%, O 27%, F 22%"}, {"frequency_cm-1": 187, "symmetry": "B3g", "relative_intensity": null, "raman_active": true, "kinetic_energy": "F 48%, Mg 37%"}, {"frequency_cm-1": 189, "symmetry": "B3u (∥ a)", "relative_intensity": 0, "raman_active": false, "kinetic_energy": "Mg 57%, O 24%"}, {"frequency_cm-1": 190, "symmetry": "B3g", "relative_intensity": null, "raman_active": true, "kinetic_energy": "F 56%, Mg 38%"}, {"frequency_cm-1": 191, "symmetry": "Au", "relative_intensity": null, "raman_active": false, "kinetic_energy": "F 84%"}, {"frequency_cm-1": 195, "symmetry": "B2g", "relative_intensity": null, "raman_active": true, "kinetic_energy": "Mg 58%, F 24%, O 16%"}, {"frequency_cm-1": 196, "symmetry": "B3u (∥ a)", "relative_intensity": 4, "raman_active": false, "kinetic_energy": "O 47%, Mg 34%"}, {"frequency_cm-1": 197, "symmetry": "B1u (∥ c)", "relative_intensity": 0, "raman_active": false, "kinetic_energy": "Mg 44%, F 36%"}, {"frequency_cm-1": 198, "symmetry": "B1g", "relative_intensity": null, "raman_active": true, "kinetic_energy": "Mg 47%, F 31%, O 22%"}, {"frequency_cm-1": 198, "symmetry": "B1u (∥ c)", "relative_intensity": 3, "raman_active": false, "kinetic_energy": "F 61%, Mg 26%"}, {"frequency_cm-1": 199, "symmetry": "B2u (∥ b)", "relative_intensity": 12, "raman_active": false, "kinetic_energy": "Mg 40%, F 23%, O 21%"}, {"frequency_cm-1": 202, "symmetry": "Ag", "relative_intensity": null, "raman_active": true, "kinetic_energy": "F 67%, Mg 19%"}, {"frequency_cm-1": 211, "symmetry": "B1g", "relative_intensity": null, "raman_active": true, "kinetic_energy": "F 46%, Mg 30%, O 18%"}, {"frequency_cm-1": 221, "symmetry": "Ag", "relative_intensity": null, "raman_active": true, "kinetic_energy": "O 55%, Mg 19%, Si 19%"}, {"frequency_cm-1": 222, "symmetry": "Au", "relative_intensity": null, "raman_active": false, "kinetic_energy": "Mg 53%, F 37%"}, {"frequency_cm-1": 223, "symmetry": "B2g", "relative_intensity": null, "raman_active": true, "kinetic_energy": "F 55%, Mg 35%"}, {"frequency_cm-1": 224, "symmetry": "B3g", "relative_intensity": null, "raman_active": true, "kinetic_energy": "Mg 57%, O 27%"}, {"frequency_cm-1": 225, "symmetry": "B1g", "relative_intensity": null, "raman_active": true, "kinetic_energy": "O 55%, Si 19%, Mg 17%"}, {"frequency_cm-1": 236, "symmetry": "B3u (∥ a)", "relative_intensity": 3, "raman_active": false, "kinetic_energy": "Si 34%, Mg 32%, O 26%"}, {"frequency_cm-1": 237, "symmetry": "B2g", "relative_intensity": null, "raman_active": true, "kinetic_energy": "Mg 59%, O 33%"}, {"frequency_cm-1": 240, "symmetry": "Au", "relative_intensity": null, "raman_active": false, "kinetic_energy": "Mg 50%, F 43%"}, {"frequency_cm-1": 244, "symmetry": "B3u (∥ a)", "relative_intensity": 0, "raman_active": false, "kinetic_energy": "F 48%, Mg 22%, O 21%"}, {"frequency_cm-1": 245, "symmetry": "B2g", "relative_intensity": null, "raman_active": true, "kinetic_energy": "Mg 69%, O 23%"}, {"frequency_cm-1": 247, "symmetry": "B2u (∥ b)", "relative_intensity": 4, "raman_active": false, "kinetic_energy": "F 59%, Mg 24%"}, {"frequency_cm-1": 252, "symmetry": "Au", "relative_intensity": null, "raman_active": false, "kinetic_energy": "Mg 67%, O 28%"}, {"frequency_cm-1": 256, "symmetry": "B1g", "relative_intensity": null, "raman_active": true, "kinetic_energy": "Mg 59%, F 22%"}, {"frequency_cm-1": 257, "symmetry": "B3u (∥ a)", "relative_intensity": 13, "raman_active": false, "kinetic_energy": "Mg 38%, O 34%, Si 19%"}, {"frequency_cm-1": 257, "symmetry": "Ag", "relative_intensity": null, "raman_active": true, "kinetic_energy": "Mg 48%, F 29%"}, {"frequency_cm-1": 258, "symmetry": "B2u (∥ b)", "relative_intensity": 0, "raman_active": false, "kinetic_energy": "Mg 45%, O 42%"}, {"frequency_cm-1": 258, "symmetry": "B3g", "relative_intensity": null, "raman_active": true, "kinetic_energy": "Mg 56%, F 25%, O 17%"}, {"frequency_cm-1": 261, "symmetry": "B1u (∥ c)", "relative_intensity": 0, "raman_active": false, "kinetic_energy": "Mg 70%, O 27%"}, {"frequency_cm-1": 263, "symmetry": "B2g", "relative_intensity": null, "raman_active": true, "kinetic_energy": "Mg 51%, O 21%, Si 19%"}, {"frequency_cm-1": 267, "symmetry": "B1g", "relative_intensity": null, "raman_active": true, "kinetic_energy": "F 37%, Mg 37%, O 15%"}, {"frequency_cm-1": 276, "symmetry": "B2u (∥ b)", "relative_intensity": 0, "raman_active": false, "kinetic_energy": "Mg 63%, Si 17%, O 16%"}, {"frequency_cm-1": 279, "symmetry": "B3g", "relative_intensity": null, "raman_active": true, "kinetic_energy": "Mg 46%, O 30%, Si 17%"}, {"frequency_cm-1": 281, "symmetry": "B1u (∥ c)", "relative_intensity": 0, "raman_active": false, "kinetic_energy": "Mg 46%, F 35%"}, {"frequency_cm-1": 285, "symmetry": "Au", "relative_intensity": null, "raman_active": false, "kinetic_energy": "Mg 65%, O 31%"}, {"frequency_cm-1": 286, "symmetry": "Ag", "relative_intensity": null, "raman_active": true, "kinetic_energy": "Mg 53%, F 19%, O 19%"}, {"frequency_cm-1": 286, "symmetry": "B3u (∥ a)", "relative_intensity": 0, "raman_active": false, "kinetic_energy": "Mg 55%, O 20%, F 17%"}, {"frequency_cm-1": 289, "symmetry": "B3g", "relative_intensity": null, "raman_active": true, "kinetic_energy": "Mg 58%, O 21%, F 18%"}, {"frequency_cm-1": 292, "symmetry": "B2u (∥ b)", "relative_intensity": 0, "raman_active": false, "kinetic_energy": "Mg 57%, F 19%"}, {"frequency_cm-1": 293, "symmetry": "B1g", "relative_intensity": null, "raman_active": true, "kinetic_energy": "O 44%, Mg 36%, Si 17%"}, {"frequency_cm-1": 300, "symmetry": "B3u (∥ a)", "relative_intensity": 8, "raman_active": false, "kinetic_energy": "Mg 70%, Si 15%"}, {"frequency_cm-1": 306, "symmetry": "B1u (∥ c)", "relative_intensity": 0, "raman_active": false, "kinetic_energy": "Mg 55%, F 16%, O 15%"}, {"frequency_cm-1": 312, "symmetry": "Ag", "relative_intensity": null, "raman_active": true, "kinetic_energy": "O 52%, Mg 42%"}, {"frequency_cm-1": 314, "symmetry": "B2g", "relative_intensity": null, "raman_active": true, "kinetic_energy": "Mg 57%, F 36%"}, {"frequency_cm-1": 316, "symmetry": "Au", "relative_intensity": null, "raman_active": false, "kinetic_energy": "O 41%, Si 33%, Mg 23%"}, {"frequency_cm-1": 316, "symmetry": "B2u (∥ b)", "relative_intensity": 1, "raman_active": false, "kinetic_energy": "O 40%, Mg 39%", "motion": "stretches Mg–O"}, {"frequency_cm-1": 335, "symmetry": "Ag", "relative_intensity": null, "raman_active": true, "kinetic_energy": "Mg 40%, O 40%, Si 15%"}, {"frequency_cm-1": 337, "symmetry": "B2u (∥ b)", "relative_intensity": 8, "raman_active": false, "kinetic_energy": "O 46%, Mg 33%, Si 16%"}, {"frequency_cm-1": 338, "symmetry": "B1u (∥ c)", "relative_intensity": 20, "raman_active": false, "kinetic_energy": "O 43%, Mg 39%", "motion": "stretches Mg–O"}, {"frequency_cm-1": 339, "symmetry": "B1g", "relative_intensity": null, "raman_active": true, "kinetic_energy": "O 55%, Mg 31%"}, {"frequency_cm-1": 346, "symmetry": "B3u (∥ a)", "relative_intensity": 4, "raman_active": false, "kinetic_energy": "Mg 53%, O 23%, Si 20%"}, {"frequency_cm-1": 348, "symmetry": "Au", "relative_intensity": null, "raman_active": false, "kinetic_energy": "Mg 54%, O 32%", "motion": "stretches Mg–O"}, {"frequency_cm-1": 350, "symmetry": "B2g", "relative_intensity": null, "raman_active": true, "kinetic_energy": "O 58%, Mg 37%", "motion": "stretches Mg–O"}, {"frequency_cm-1": 352, "symmetry": "B3u (∥ a)", "relative_intensity": 33, "raman_active": false, "kinetic_energy": "O 60%, Mg 36%"}, {"frequency_cm-1": 353, "symmetry": "B3g", "relative_intensity": null, "raman_active": true, "kinetic_energy": "Mg 55%, O 41%"}, {"frequency_cm-1": 355, "symmetry": "Ag", "relative_intensity": null, "raman_active": true, "kinetic_energy": "O 65%, Mg 26%", "motion": "stretches Mg–O"}, {"frequency_cm-1": 356, "symmetry": "B2g", "relative_intensity": null, "raman_active": true, "kinetic_energy": "O 64%, Mg 35%", "motion": "stretches Mg–O"}, {"frequency_cm-1": 357, "symmetry": "B3g", "relative_intensity": null, "raman_active": true, "kinetic_energy": "O 65%, Mg 34%", "motion": "stretches Mg–O"}, {"frequency_cm-1": 360, "symmetry": "B3g", "relative_intensity": null, "raman_active": true, "kinetic_energy": "O 49%, Mg 44%"}, {"frequency_cm-1": 362, "symmetry": "B1g", "relative_intensity": null, "raman_active": true, "kinetic_energy": "Mg 46%, O 43%", "motion": "stretches Mg–O"}, {"frequency_cm-1": 366, "symmetry": "B1u (∥ c)", "relative_intensity": 9, "raman_active": false, "kinetic_energy": "O 49%, Mg 47%"}, {"frequency_cm-1": 368, "symmetry": "B2u (∥ b)", "relative_intensity": 32, "raman_active": false, "kinetic_energy": "Mg 52%, O 30%"}, {"frequency_cm-1": 368, "symmetry": "B1g", "relative_intensity": null, "raman_active": true, "kinetic_energy": "O 66%, Mg 24%", "motion": "turns SiO₆ groups"}, {"frequency_cm-1": 370, "symmetry": "Ag", "relative_intensity": null, "raman_active": true, "kinetic_energy": "O 51%, Mg 35%"}, {"frequency_cm-1": 373, "symmetry": "B1u (∥ c)", "relative_intensity": 17, "raman_active": false, "kinetic_energy": "O 60%, Mg 28%"}, {"frequency_cm-1": 377, "symmetry": "B3u (∥ a)", "relative_intensity": 55, "raman_active": false, "kinetic_energy": "O 50%, Mg 39%", "motion": "stretches Mg–O"}, {"frequency_cm-1": 378, "symmetry": "B2u (∥ b)", "relative_intensity": 6, "raman_active": false, "kinetic_energy": "Mg 42%, O 40%", "motion": "stretches Mg–O"}, {"frequency_cm-1": 380, "symmetry": "Ag", "relative_intensity": null, "raman_active": true, "kinetic_energy": "Mg 49%, O 47%", "motion": "stretches Mg–O"}, {"frequency_cm-1": 384, "symmetry": "B2g", "relative_intensity": null, "raman_active": true, "kinetic_energy": "O 72%, Mg 26%", "motion": "stretches Mg–O"}, {"frequency_cm-1": 385, "symmetry": "B3g", "relative_intensity": null, "raman_active": true, "kinetic_energy": "Mg 71%, O 26%", "motion": "stretches Mg–O"}, {"frequency_cm-1": 386, "symmetry": "B1u (∥ c)", "relative_intensity": 100, "raman_active": false, "kinetic_energy": "Mg 58%, O 37%", "motion": "stretches Mg–O"}, {"frequency_cm-1": 388, "symmetry": "B1g", "relative_intensity": null, "raman_active": true, "kinetic_energy": "O 62%, Mg 34%", "motion": "stretches Mg–O"}, {"frequency_cm-1": 391, "symmetry": "Au", "relative_intensity": null, "raman_active": false, "kinetic_energy": "Mg 62%, O 28%", "motion": "stretches Mg–O"}, {"frequency_cm-1": 398, "symmetry": "B2g", "relative_intensity": null, "raman_active": true, "kinetic_energy": "Mg 61%, O 33%", "motion": "stretches Mg–O"}, {"frequency_cm-1": 400, "symmetry": "B2u (∥ b)", "relative_intensity": 66, "raman_active": false, "kinetic_energy": "Mg 52%, O 27%, Si 17%", "motion": "stretches Mg–O"}, {"frequency_cm-1": 400, "symmetry": "B3g", "relative_intensity": null, "raman_active": true, "kinetic_energy": "O 78%, Mg 17%", "motion": "stretches Mg–O"}, {"frequency_cm-1": 401, "symmetry": "Au", "relative_intensity": null, "raman_active": false, "kinetic_energy": "O 77%, Mg 20%", "motion": "turns SiO₄ groups"}, {"frequency_cm-1": 402, "symmetry": "B2g", "relative_intensity": null, "raman_active": true, "kinetic_energy": "O 58%, Mg 42%"}, {"frequency_cm-1": 405, "symmetry": "B3u (∥ a)", "relative_intensity": 40, "raman_active": false, "kinetic_energy": "Mg 66%, O 17%", "motion": "stretches Mg–O"}, {"frequency_cm-1": 406, "symmetry": "B2g", "relative_intensity": null, "raman_active": true, "kinetic_energy": "O 63%, Mg 29%", "motion": "stretches Mg–O"}, {"frequency_cm-1": 409, "symmetry": "Au", "relative_intensity": null, "raman_active": false, "kinetic_energy": "O 57%, Mg 41%", "motion": "stretches Mg–O"}, {"frequency_cm-1": 416, "symmetry": "B1u (∥ c)", "relative_intensity": 0, "raman_active": false, "kinetic_energy": "Mg 50%, O 47%", "motion": "stretches Mg–O"}, {"frequency_cm-1": 416, "symmetry": "B3u (∥ a)", "relative_intensity": 7, "raman_active": false, "kinetic_energy": "Mg 62%, O 27%", "motion": "stretches Mg–O"}, {"frequency_cm-1": 418, "symmetry": "B1g", "relative_intensity": null, "raman_active": true, "kinetic_energy": "Mg 57%, O 38%", "motion": "stretches Mg–O"}, {"frequency_cm-1": 420, "symmetry": "Ag", "relative_intensity": null, "raman_active": true, "kinetic_energy": "Mg 70%, F 16%"}, {"frequency_cm-1": 423, "symmetry": "B2u (∥ b)", "relative_intensity": 2, "raman_active": false, "kinetic_energy": "Mg 50%, O 37%", "motion": "stretches Mg–O"}, {"frequency_cm-1": 426, "symmetry": "B3g", "relative_intensity": null, "raman_active": true, "kinetic_energy": "Mg 64%, O 33%", "motion": "stretches Mg–O"}, {"frequency_cm-1": 427, "symmetry": "B2g", "relative_intensity": null, "raman_active": true, "kinetic_energy": "Mg 78%, O 19%", "motion": "stretches Mg–O"}, {"frequency_cm-1": 431, "symmetry": "B2u (∥ b)", "relative_intensity": 11, "raman_active": false, "kinetic_energy": "Mg 48%, O 37%", "motion": "stretches Mg–O"}, {"frequency_cm-1": 432, "symmetry": "Ag", "relative_intensity": null, "raman_active": true, "kinetic_energy": "O 56%, Mg 36%"}, {"frequency_cm-1": 432, "symmetry": "B3u (∥ a)", "relative_intensity": 0, "raman_active": false, "kinetic_energy": "O 58%, Mg 24%", "motion": "stretches Mg–O"}, {"frequency_cm-1": 433, "symmetry": "B3g", "relative_intensity": null, "raman_active": true, "kinetic_energy": "O 55%, Mg 42%", "motion": "stretches Mg–O"}, {"frequency_cm-1": 438, "symmetry": "B2u (∥ b)", "relative_intensity": 0, "raman_active": false, "kinetic_energy": "O 58%, Mg 37%", "motion": "stretches Mg–O"}, {"frequency_cm-1": 440, "symmetry": "B1u (∥ c)", "relative_intensity": 3, "raman_active": false, "kinetic_energy": "F 42%, Mg 40%", "motion": "stretches Mg–F"}, {"frequency_cm-1": 440, "symmetry": "Au", "relative_intensity": null, "raman_active": false, "kinetic_energy": "Mg 40%, F 37%, O 17%", "motion": "stretches Mg–F"}, {"frequency_cm-1": 441, "symmetry": "Ag", "relative_intensity": null, "raman_active": true, "kinetic_energy": "Mg 50%, O 27%, F 22%"}, {"frequency_cm-1": 446, "symmetry": "B3g", "relative_intensity": null, "raman_active": true, "kinetic_energy": "Mg 37%, F 32%, O 31%", "motion": "stretches Mg–F and Mg–O"}, {"frequency_cm-1": 446, "symmetry": "B3u (∥ a)", "relative_intensity": 37, "raman_active": false, "kinetic_energy": "Mg 49%, F 35%", "motion": "stretches Mg–F and Mg–O"}, {"frequency_cm-1": 446, "symmetry": "B2g", "relative_intensity": null, "raman_active": true, "kinetic_energy": "Mg 38%, O 34%, F 28%", "motion": "stretches Mg–F and Mg–O"}, {"frequency_cm-1": 454, "symmetry": "B1g", "relative_intensity": null, "raman_active": true, "kinetic_energy": "Mg 50%, F 37%", "motion": "stretches Mg–F and Mg–O"}, {"frequency_cm-1": 456, "symmetry": "B2u (∥ b)", "relative_intensity": 5, "raman_active": false, "kinetic_energy": "Mg 39%, F 34%, O 20%", "motion": "stretches Mg–F and Mg–O"}, {"frequency_cm-1": 458, "symmetry": "Au", "relative_intensity": null, "raman_active": false, "kinetic_energy": "O 81%", "motion": "bends SiO₆ groups"}, {"frequency_cm-1": 461, "symmetry": "Ag", "relative_intensity": null, "raman_active": true, "kinetic_energy": "Mg 48%, O 40%"}, {"frequency_cm-1": 462, "symmetry": "B1u (∥ c)", "relative_intensity": 2, "raman_active": false, "kinetic_energy": "O 77%", "motion": "bends SiO₆ groups"}, {"frequency_cm-1": 466, "symmetry": "B3u (∥ a)", "relative_intensity": 2, "raman_active": false, "kinetic_energy": "O 46%, Mg 39%", "motion": "stretches Mg–O"}, {"frequency_cm-1": 467, "symmetry": "B1g", "relative_intensity": null, "raman_active": true, "kinetic_energy": "Mg 44%, O 41%", "motion": "stretches Mg–O"}, {"frequency_cm-1": 467, "symmetry": "B3g", "relative_intensity": null, "raman_active": true, "kinetic_energy": "O 70%, Mg 18%", "motion": "bends SiO₄ groups"}, {"frequency_cm-1": 468, "symmetry": "B1g", "relative_intensity": null, "raman_active": true, "kinetic_energy": "Mg 59%, O 28%", "motion": "stretches Mg–O"}, {"frequency_cm-1": 478, "symmetry": "B2g", "relative_intensity": null, "raman_active": true, "kinetic_energy": "O 50%, Mg 28%, F 18%", "motion": "stretches Mg–O"}, {"frequency_cm-1": 479, "symmetry": "Ag", "relative_intensity": null, "raman_active": true, "kinetic_energy": "Mg 50%, O 43%"}, {"frequency_cm-1": 481, "symmetry": "Au", "relative_intensity": null, "raman_active": false, "kinetic_energy": "O 67%, F 19%", "motion": "bends SiO₆ groups"}, {"frequency_cm-1": 483, "symmetry": "B3u (∥ a)", "relative_intensity": 4, "raman_active": false, "kinetic_energy": "O 75%, Mg 19%", "motion": "bends SiO₄ groups"}, {"frequency_cm-1": 488, "symmetry": "B2u (∥ b)", "relative_intensity": 21, "raman_active": false, "kinetic_energy": "O 63%, Mg 28%", "motion": "bends SiO₄ groups"}, {"frequency_cm-1": 489, "symmetry": "B1u (∥ c)", "relative_intensity": 2, "raman_active": false, "kinetic_energy": "O 85%", "motion": "bends SiO₆ groups"}, {"frequency_cm-1": 496, "symmetry": "B1g", "relative_intensity": null, "raman_active": true, "kinetic_energy": "Mg 54%, O 40%"}, {"frequency_cm-1": 496, "symmetry": "B2u (∥ b)", "relative_intensity": 17, "raman_active": false, "kinetic_energy": "Mg 52%, O 29%, F 17%", "motion": "stretches Mg–O and Mg–F"}, {"frequency_cm-1": 500, "symmetry": "B2g", "relative_intensity": null, "raman_active": true, "kinetic_energy": "F 55%, Mg 25%, O 20%", "motion": "stretches Mg–F"}, {"frequency_cm-1": 502, "symmetry": "Au", "relative_intensity": null, "raman_active": false, "kinetic_energy": "O 44%, F 39%, Mg 16%", "motion": "stretches Mg–F and Mg–O"}, {"frequency_cm-1": 504, "symmetry": "B3g", "relative_intensity": null, "raman_active": true, "kinetic_energy": "F 58%, Mg 24%, O 17%", "motion": "stretches Mg–F"}, {"frequency_cm-1": 504, "symmetry": "B1u (∥ c)", "relative_intensity": 17, "raman_active": false, "kinetic_energy": "F 47%, O 31%, Mg 20%", "motion": "stretches Mg–F"}, {"frequency_cm-1": 508, "symmetry": "B3u (∥ a)", "relative_intensity": 3, "raman_active": false, "kinetic_energy": "F 53%, Mg 23%, O 16%", "motion": "stretches Mg–F"}, {"frequency_cm-1": 509, "symmetry": "B3g", "relative_intensity": null, "raman_active": true, "kinetic_energy": "O 74%, Mg 18%", "motion": "stretches Si–O antisymmetrically"}, {"frequency_cm-1": 512, "symmetry": "B3u (∥ a)", "relative_intensity": 11, "raman_active": false, "kinetic_energy": "Mg 50%, O 30%"}, {"frequency_cm-1": 514, "symmetry": "Ag", "relative_intensity": null, "raman_active": true, "kinetic_energy": "F 59%, Mg 32%", "motion": "stretches Mg–F"}, {"frequency_cm-1": 521, "symmetry": "B2g", "relative_intensity": null, "raman_active": true, "kinetic_energy": "O 81%"}, {"frequency_cm-1": 522, "symmetry": "B1u (∥ c)", "relative_intensity": 1, "raman_active": false, "kinetic_energy": "O 81%", "motion": "bends SiO₄ groups"}, {"frequency_cm-1": 528, "symmetry": "B2u (∥ b)", "relative_intensity": 8, "raman_active": false, "kinetic_energy": "O 62%, Si 16%", "motion": "bends SiO₄ groups"}, {"frequency_cm-1": 535, "symmetry": "Au", "relative_intensity": null, "raman_active": false, "kinetic_energy": "O 79%", "motion": "bends SiO₄ groups"}, {"frequency_cm-1": 543, "symmetry": "B2u (∥ b)", "relative_intensity": 3, "raman_active": false, "kinetic_energy": "O 39%, Mg 23%, Si 21%"}, {"frequency_cm-1": 552, "symmetry": "B1g", "relative_intensity": null, "raman_active": true, "kinetic_energy": "O 43%, F 38%, Mg 18%", "motion": "stretches Mg–F"}, {"frequency_cm-1": 553, "symmetry": "B3g", "relative_intensity": null, "raman_active": true, "kinetic_energy": "O 90%", "motion": "bends SiO₆ groups"}, {"frequency_cm-1": 556, "symmetry": "Ag", "relative_intensity": null, "raman_active": true, "kinetic_energy": "O 72%, Si 19%", "motion": "bends SiO₄ groups"}, {"frequency_cm-1": 558, "symmetry": "B1g", "relative_intensity": null, "raman_active": true, "kinetic_energy": "O 68%, Si 20%", "motion": "bends SiO₄ groups"}, {"frequency_cm-1": 559, "symmetry": "B1u (∥ c)", "relative_intensity": 11, "raman_active": false, "kinetic_energy": "O 72%, Si 22%", "motion": "bends SiO₄ groups"}, {"frequency_cm-1": 559, "symmetry": "B2g", "relative_intensity": null, "raman_active": true, "kinetic_energy": "O 88%", "motion": "bends SiO₆ groups"}, {"frequency_cm-1": 560, "symmetry": "B3u (∥ a)", "relative_intensity": 9, "raman_active": false, "kinetic_energy": "O 61%, Si 19%, Mg 18%", "motion": "bends SiO₄ groups"}, {"frequency_cm-1": 577, "symmetry": "Au", "relative_intensity": null, "raman_active": false, "kinetic_energy": "O 68%, Si 17%", "motion": "bends SiO₄ groups"}, {"frequency_cm-1": 578, "symmetry": "B2g", "relative_intensity": null, "raman_active": true, "kinetic_energy": "O 75%", "motion": "bends SiO₄ groups"}, {"frequency_cm-1": 580, "symmetry": "Ag", "relative_intensity": null, "raman_active": true, "kinetic_energy": "O 83%", "motion": "bends SiO₆ groups"}, {"frequency_cm-1": 580, "symmetry": "B1g", "relative_intensity": null, "raman_active": true, "kinetic_energy": "O 66%, Si 15%", "motion": "bends SiO₄ groups"}, {"frequency_cm-1": 581, "symmetry": "B2u (∥ b)", "relative_intensity": 0, "raman_active": false, "kinetic_energy": "O 55%, Mg 23%", "motion": "stretches Mg–O"}, {"frequency_cm-1": 586, "symmetry": "B3u (∥ a)", "relative_intensity": 0, "raman_active": false, "kinetic_energy": "O 59%, Mg 23%, Si 18%", "motion": "stretches Mg–O"}, {"frequency_cm-1": 610, "symmetry": "B1u (∥ c)", "relative_intensity": 13, "raman_active": false, "kinetic_energy": "O 92%", "motion": "bends SiO₆ groups"}, {"frequency_cm-1": 611, "symmetry": "Au", "relative_intensity": null, "raman_active": false, "kinetic_energy": "O 88%", "motion": "bends SiO₆ groups"}, {"frequency_cm-1": 611, "symmetry": "B3u (∥ a)", "relative_intensity": 0, "raman_active": false, "kinetic_energy": "O 95%", "motion": "bends SiO₆ groups"}, {"frequency_cm-1": 611, "symmetry": "Ag", "relative_intensity": null, "raman_active": true, "kinetic_energy": "O 89%", "motion": "bends SiO₆ groups"}, {"frequency_cm-1": 613, "symmetry": "B1g", "relative_intensity": null, "raman_active": true, "kinetic_energy": "O 81%", "motion": "bends SiO₆ groups"}, {"frequency_cm-1": 617, "symmetry": "B2u (∥ b)", "relative_intensity": 2, "raman_active": false, "kinetic_energy": "O 92%", "motion": "bends SiO₆ groups"}, {"frequency_cm-1": 621, "symmetry": "Ag", "relative_intensity": null, "raman_active": true, "kinetic_energy": "O 88%", "motion": "stretches Mg–O"}, {"frequency_cm-1": 621, "symmetry": "B3g", "relative_intensity": null, "raman_active": true, "kinetic_energy": "O 75%, Mg 18%", "motion": "stretches Mg–O"}, {"frequency_cm-1": 636, "symmetry": "B2u (∥ b)", "relative_intensity": 17, "raman_active": false, "kinetic_energy": "O 74%, Si 19%", "motion": "bends SiO₆ groups"}, {"frequency_cm-1": 645, "symmetry": "B3u (∥ a)", "relative_intensity": 24, "raman_active": false, "kinetic_energy": "O 72%, Si 19%", "motion": "bends SiO₆ groups"}, {"frequency_cm-1": 646, "symmetry": "B1g", "relative_intensity": null, "raman_active": true, "kinetic_energy": "O 84%", "motion": "bends SiO₆ groups"}, {"frequency_cm-1": 688, "symmetry": "B1u (∥ c)", "relative_intensity": 91, "raman_active": false, "kinetic_energy": "Si 52%, O 42%", "motion": "stretches Si–O antisymmetrically"}, {"frequency_cm-1": 692, "symmetry": "B1g", "relative_intensity": null, "raman_active": true, "kinetic_energy": "O 91%", "motion": "stretches Si–O symmetrically"}, {"frequency_cm-1": 692, "symmetry": "Ag", "relative_intensity": null, "raman_active": true, "kinetic_energy": "O 93%", "motion": "stretches Si–O symmetrically"}, {"frequency_cm-1": 695, "symmetry": "Au", "relative_intensity": null, "raman_active": false, "kinetic_energy": "O 47%, Si 47%", "motion": "stretches Si–O antisymmetrically"}, {"frequency_cm-1": 703, "symmetry": "B2u (∥ b)", "relative_intensity": 64, "raman_active": false, "kinetic_energy": "Si 53%, O 34%", "motion": "stretches Si–O antisymmetrically"}, {"frequency_cm-1": 747, "symmetry": "B3u (∥ a)", "relative_intensity": 5, "raman_active": false, "kinetic_energy": "O 48%, Si 42%", "motion": "stretches Si–O antisymmetrically"}, {"frequency_cm-1": 832, "symmetry": "B3u (∥ a)", "relative_intensity": 4, "raman_active": false, "kinetic_energy": "O 95%", "motion": "stretches Si–O"}, {"frequency_cm-1": 836, "symmetry": "B2u (∥ b)", "relative_intensity": 0, "raman_active": false, "kinetic_energy": "O 91%", "motion": "stretches Si–O"}, {"frequency_cm-1": 843, "symmetry": "Ag", "relative_intensity": null, "raman_active": true, "kinetic_energy": "O 82%", "motion": "stretches Si–O"}, {"frequency_cm-1": 845, "symmetry": "B1g", "relative_intensity": null, "raman_active": true, "kinetic_energy": "O 92%", "motion": "stretches Si–O"}, {"frequency_cm-1": 853, "symmetry": "B2g", "relative_intensity": null, "raman_active": true, "kinetic_energy": "O 59%, Si 40%", "motion": "stretches Si–O antisymmetrically"}, {"frequency_cm-1": 856, "symmetry": "Ag", "relative_intensity": null, "raman_active": true, "kinetic_energy": "O 72%, Si 27%", "motion": "stretches Si–O"}, {"frequency_cm-1": 859, "symmetry": "B3g", "relative_intensity": null, "raman_active": true, "kinetic_energy": "O 58%, Si 41%", "motion": "stretches Si–O antisymmetrically"}, {"frequency_cm-1": 863, "symmetry": "B3u (∥ a)", "relative_intensity": 22, "raman_active": false, "kinetic_energy": "O 56%, Si 41%", "motion": "stretches Si–O antisymmetrically"}, {"frequency_cm-1": 867, "symmetry": "B2u (∥ b)", "relative_intensity": 33, "raman_active": false, "kinetic_energy": "O 61%, Si 35%", "motion": "stretches Si–O antisymmetrically"}, {"frequency_cm-1": 891, "symmetry": "B1u (∥ c)", "relative_intensity": 44, "raman_active": false, "kinetic_energy": "O 57%, Si 42%", "motion": "stretches Si–O antisymmetrically"}, {"frequency_cm-1": 902, "symmetry": "B1g", "relative_intensity": null, "raman_active": true, "kinetic_energy": "O 63%, Si 33%", "motion": "stretches Si–O antisymmetrically"}, {"frequency_cm-1": 903, "symmetry": "Au", "relative_intensity": null, "raman_active": false, "kinetic_energy": "O 55%, Si 43%", "motion": "stretches Si–O antisymmetrically"}, {"frequency_cm-1": 942, "symmetry": "B2u (∥ b)", "relative_intensity": 19, "raman_active": false, "kinetic_energy": "O 60%, Si 40%", "motion": "stretches Si–O antisymmetrically"}, {"frequency_cm-1": 954, "symmetry": "B3u (∥ a)", "relative_intensity": 48, "raman_active": false, "kinetic_energy": "O 60%, Si 39%", "motion": "stretches Si–O antisymmetrically"}, {"frequency_cm-1": 965, "symmetry": "Ag", "relative_intensity": null, "raman_active": true, "kinetic_energy": "O 61%, Si 39%", "motion": "stretches Si–O antisymmetrically"}, {"frequency_cm-1": 980, "symmetry": "B1g", "relative_intensity": null, "raman_active": true, "kinetic_energy": "O 59%, Si 39%", "motion": "stretches Si–O antisymmetrically"}]}, "ground_state": {"method": "r²SCAN", "program": "dft", "energy_above_hull_meV_per_atom": 36, "magnetic_order": "none"}, "notes_on_the_results": {"notes": ["The second strongest line, at 688 cm⁻¹, is 91% as strong as the strongest, so a small error could make them change places.", "The Born charges, as means over directions and each element's atoms, are 2.03 for Mg, 3.23 for Si, −1.82 for O and −1.13 for F. A line's dipole needn't follow from the mean Born charges, since their principal values run from −2.57 to −1.34 for O."]}, "run_times": {"this_property": ["r²SCAN DFPT Γ-point phonons, permittivity and Born charges with their ground state (62 atoms, 16 k-points, further k-points of its own for the field's response): 3.5 min on 16 vCPUs (Intel Xeon)."]}}